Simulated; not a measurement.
{"formula": "Ba5P2OS", "space_group": "Cmc2_1", "property": "spontaneous polarisation and its reversal", "method": {"name": "r²SCAN+rVV10, by the Berry phase along a path from a relaxed non-polar structure, at 0 K", "program": "The DFT code, with our own scripts for that structure, the path, the branch and the barrier", "known_error": "In our tests on 22 ferroelectric phases, the polarisation at 0 K was typically 28% from the one measured at finite temperature and usually too high, by half or more in all five with barriers under 5 meV per atom. At worst it was 6.6 times the measured one in SrBi₂Ta₂O₉ and 3.5 times in Sn₂P₂S₆, or 1.9 and 2.3 times other published values, which we took up only after seeing those misses. No measurement tests the barrier or the field."}, "notes": ["The polarisation is the change from the reference, a non-polar structure halfway to the reversed crystal, on the one branch that the Berry phase follows over 6 points of a path from there to the crystal, which are interpolated and not relaxed. It is the charge that this route carries, and one that moves other atoms, or turns whole molecules, can give another size or the opposite sign.", "The reference was relaxed with its symmetry held, and is given with its own axes, origin and order of sites.", "The shifts of the crystal's sites run from the reference to the crystal, and are measured from the mean of the O atoms.", "The reference is the top of the path. Another route could be easier.", "The ideal field comes from the path's steepest slope of the energy against the polarisation, with the whole crystal turning over at once. Real crystals switch at far lower fields, by moving the walls between domains, if they don't break down first.", "Of five far references that were found, DFT was given only the two that a learned potential, PET-OMat, chose after relaxing each itself. No value here is the potential's.", "References were sought only in the crystal's primitive cell. An antipolar order that needs a larger cell wasn't tried, and could lie far lower, even below the crystal."], "caution": "Some of these results are doubtful; see the notes after them.", "values": {"spontaneous_polarisation_μC_per_cm2": 21.0, "switching_barrier_upper_bound_meV_per_atom": 44.6, "polar_well_depth_upper_bound_meV_per_atom": 44.6, "ideal_switching_field_upper_bound_MV_per_cm": 28.4, "its_components_along_the_axes_μC_per_cm2": {"c": 21.1}, "quanta_between_branches_μC_per_cm2": {"c": 37.0}, "shifts_along_the_polarisation_Å": {"Ba1": 0.95, "Ba2": 0.62, "Ba3": 0.82, "Ba4": 0.87, "Ba5": 1.02, "P1": 0.69, "P2": 0.54, "O": 0.0, "S": 0.76}, "reference_band_gap_eV": 1.05, "reference_energy_above_the_crystal_meV_per_atom": 44.6, "reference_structure": {"space_group": "Cmcm", "cell": {"a": 4.742, "b": 20.05, "c": 11.827}, "sites": [["Ba", "4a", 0, 0, 0], ["Ba", "4c", 0, 0.1363, 0.25], ["Ba", "4c", 0, 0.4545, 0.25], ["Ba", "8f", 0, 0.1812, 0.5916], ["P", "8f", 0, 0.3949, 0.5562], ["O", "4c", 0, 0.9168, 0.25], ["S", "4c", 0, 0.2825, 0.25]]}}, "structure": {"cell": {"a": 4.618, "b": 18.741, "c": 12.985}, "sites": [["Ba", "4a", 0, 0.0063, 0], ["Ba", "4a", 0, 0.1347, 0.2245], ["Ba", "4a", 0, 0.1723, 0.5819], ["Ba", "4a", 0, 0.2116, 0.9023], ["Ba", "4a", 0, 0.4626, 0.2554], ["P", "4a", 0, 0.3711, 0.5361], ["P", "4a", 0, 0.3881, 0.9124], ["O", "4a", 0, 0.041, 0.6771], ["S", "4a", 0, 0.2964, 0.2358]], "relaxed_in": "r²SCAN+rVV10", "starting_structure": "a calculated one from the Alexandria database"}, "ground_state": {"method": "r²SCAN+rVV10", "program": "dft", "energy_above_hull_meV_per_atom": 49, "magnetic_order": "none"}, "notes_on_the_results": {"notes": ["The path has a gap at every point that was calculated.", "The search went on to far references, which take a large shear, or a shift of over 1.2 Å for some atom or 0.56 Å as a root mean square. Their paths' values are printed only for comparison, since a real crystal may well not switch by so long a route.", "A far one, in space group C2/c, lies 145 meV per atom above the crystal. Its unrelaxed path's barrier is 145 meV per atom, and it carries 16.0 μC/cm².", "A far one, in space group C2/c, lies 145 meV per atom above the crystal. Its unrelaxed path's barrier is 221 meV per atom, and it carries 58.1 μC/cm².", "The remaining notes are on the crystal's structure and ground state.", "At its size, the gap in r²SCAN+rVV10 is typically 20 to 40% too narrow, by our tests, and can be under half the real one."]}, "run_times": {"this_property": ["r²SCAN+rVV10 relaxation, 6 runs (18 atoms): from 12 s (40 k-points, 2 steps) to 31 s (45 k-points, 10 steps) on 16 vCPUs (AMD EPYC), summing to 2.0 min.", "r²SCAN+rVV10 single point, 3 runs (18 atoms, 80 k-points): 12 to 16 s each on 16 vCPUs (AMD EPYC), summing to 41 s.", "r²SCAN+rVV10 single point with band energies, 9 runs (18 atoms, 20 k-points): from 10 s (bands at 15 k-points) to 17 s (bands at 63 k-points) on 16 vCPUs (AMD EPYC), summing to 1.9 min.", "r²SCAN+rVV10 single point with band energies (18 atoms, 20 k-points, bands at 4 k-points): 19 s on 4 vCPUs (AMD EPYC).", "r²SCAN+rVV10 single point with Berry-phase polarisation, 24 runs (18 atoms, 108 k-points): 10 to 24 s each on 16 vCPUs (AMD EPYC), summing to 7.0 min.", "The learned potential PET-OMat, screening of polarisation-switching paths (18 atoms, 5 paths): 35 s on 4 vCPUs (AMD EPYC).", "Together these used 3.2 vCPU-hours."]}}